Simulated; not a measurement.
{"subject": "Diffusion of one Au adatom on Co(0001)", "series": ["Adatoms on Co(0001), in which the adatom changes", "Au adatoms on metals' close-packed faces, in which the substrate's metal changes"], "substrate": "The cell has Co₆₄ and one adatom, in 10.06 × 10.06 Å at 60°, and is 22.0 Å high. It was cut from the hcp crystal (a = 2.516 Å in RPBE, and r²SCAN+rVV10's c/a of 1.626), with close-packed rows along x, and its lowest 32 atoms are held. In RPBE the slab's moments of over 0.3 μB are all parallel. The clean slab was relaxed in each semilocal method, also from one random shake, which found nothing lower by over 0.02 eV. No other reconstruction was tried, whatever the real face does.", "method": {"RPBE": "Plane-wave PAW in the DFT code, with a cutoff of 420 eV (the middle of a smooth one), 3 × 3 k-points centred on Γ, Gaussian smearing of 0.15 eV extrapolated to zero, and a dipole correction. Spin is collinear, with a free moment. Each site and saddle is converged to 0.03 eV/Å on DFT's own forces, and each saddle's DFT curvature along its path is negative or nearly zero, unless a doubt says otherwise. Forces had an SCF tolerance of 1e-6 eV an atom, which is looser than the default. Each energy had the default, and the program's search for lower electronic states. In a magnetic slab that search keeps the order of the slab's moments.", "r²SCAN+rVV10": "Converged in the same way at its own lattice constant (-2.1%), with a cutoff of 510 eV. Its points began at RPBE's, and it had no search of its own for other sites or paths.", "search": "The learned potential PET-OMat-S v1.0.0, corrected to this case's 9 RPBE points, proposed the structures. From 6 unlike places it found 2 sites and traced 1 path between sites, and 4 exchanges with one surface atom, of which DFT followed the lowest if it came within about 0.6 eV of the hops. Every energy here is DFT's, but which sites a saddle joins, and the stability of each point in other directions, rest on that corrected potential. An exchange that DFT didn't follow can still end far below the adatom's lowest site.", "left_out": "The energies have no zero-point or thermal part, and no spin–orbit coupling. The cell is neutral, and the surface has no defects but those named."}, "known_errors": ["Against 87 measured barriers on flat faces, mostly of metals, r²SCAN+rVV10's median error is 26% (0.08 eV), more often too high than too low, which misses our mark of 20%. Between cases that share an adatom or a substrate and differ by over 0.1 eV, it has the right order in 169 of 186 pairs, with a mean error of 47% of the mean difference. The measurements have errors too, and those of different laboratories sometimes differ severalfold. On the 67 that all three have, the median errors are 25% in r²SCAN+rVV10, 26% in PBEsol and 19% in RPBE.", "Against 26 measured adsorption energies of metal atoms, nearly all on metals, r²SCAN+rVV10's median error is 26% (0.53 eV; always guessing the measured median gives 15%), and it binds too strongly in 21. That misses our mark of 10%.", "A harder search from other starts, begun on another potential, was made for 24 random cases of this sort. It changed none of 31 barriers by over 0.03 eV, and 2 more had a value in only one of the searches. Rearranged structures are only met by chance, and it met one over 0.1 eV below the usual search's lowest in 1 of those cases. In one its lowest site was 1.6 eV (20%) higher.", "In 15 random cases on flat metals, two more layers with a finer k-mesh and more vacuum changed barriers by a mean of 0.01 eV (2% of their mean size) and at most 0.03 eV, and adsorption energies by a mean of 0.04 eV (1% or less of their mean size) and at most 0.14 eV. In 1 case the larger cell gave no barrier. In one more the two cells' lowest sites were unlike structures, 2.8 eV apart.", "In 11 random cases on flat metals, a wider cell changed barriers by a mean of 0.01 eV (3% of their mean size) and at most 0.07 eV, and adsorption energies by a mean of 0.04 eV (1% of their mean size) and at most 0.11 eV. In one more the two cells' lowest sites were unlike structures, 1.1 eV apart."], "meanings": "An adsorption energy is from the clean slab and the free atom, and is negative where the atom binds. A barrier for hopping is the highest saddle on the lowest route that was found from the adatom's lowest site to a copy of it, less that site's energy. A structure counts as rearranged, and not as a site, if an atom of the slab has left its place, or if the adatom lies over 2 Å below where it would touch the slab from above (by covalent radii).", "energies_eV": {"barrier for hopping, in the easiest direction": {"RPBE": 0.073, "r²SCAN+rVV10": 0.093}, "adsorption energy": {"RPBE": -2.589, "r²SCAN+rVV10": -3.606}}, "rates_per_second": {"about": "At 25, 100, 250 and 400 °C, for crossing one copy of that saddle from the site that its barrier counts from, by transition-state theory with no tunnelling or recrossing. Every method takes RPBE's prefactors, which treat the adatom alone, on a held slab, as a quantum harmonic oscillator. The prefactors haven't been checked against measurements, and an error of 0.1 eV in a barrier changes a rate 49-fold at 25 °C and 5.6-fold at 400 °C.", "hopping, in the easiest direction": {"prefactor": "9.5e11, 9.5e11, 9.5e11, 9.5e11 (from vibrations of 1.2, 1.2 and 3.2 THz at the site, and 1.6 and 3.2 THz across the saddle)", "RPBE": "5.5e10, 9.8e10, 1.9e11, 2.7e11", "r²SCAN+rVV10": "2.5e10, 5.3e10, 1.2e11, 1.9e11"}}, "routes_in_RPBE": {"barrier for hopping, in the easiest direction": "Routes of this height span the whole plane. On the corrected potential one of them has 2 moves, of 1.4 and 1.5 Å, and advances by (2.5, 0.0) Å."}, "sites_and_saddles_in_RPBE": {"lowest site": {"place": "an hcp hollow (above an atom of the second layer)", "nearest_neighbours_A": "3 Co at 2.60", "height_over_the_clean_slab's_outermost_atom_A": 2.15, "most_displaced_atom_of_the_slab": "Co, by 0.04 Å", "adatom's_Bader_charge_e": -0.33, "adatom's_Hirshfeld_moment_muB_along_the_top_layer's": 0.11, "change_in_the_work_function_eV": -0.2, "atoms_around_the_adatom_A": "Au 0.00 0.00 0.00; Co 0.00 1.48 -2.13; Co 1.28 -0.74 -2.13; Co -1.28 -0.74 -2.13; Co -2.52 1.45 -2.15; Co 2.52 1.45 -2.15; Co 0.00 -2.91 -2.15; Co 0.00 0.00 -4.11"}, "saddle of the hop": {"energy_over_the_lowest_site_eV": 0.073, "place": "a bridge", "nearest_neighbours_A": "2 Co at 2.54, 1 Co at 2.97", "height_over_the_clean_slab's_outermost_atom_A": 2.17, "most_displaced_atom_of_the_slab": "Co, by 0.06 Å", "adatom's_Bader_charge_e": -0.33, "adatom's_Hirshfeld_moment_muB_along_the_top_layer's": 0.09, "change_in_the_work_function_eV": -0.19, "adatom's_rough_share_of_the_motion_along_the_path": 0.98, "atoms_around_the_adatom_A": "Au 0.00 0.00 0.00; Co 0.60 -1.16 -2.18; Co -0.70 1.10 -2.18; Co 1.81 1.04 -2.11; Co -1.92 -1.11 -2.11; Co 3.10 -1.12 -2.17; Co 0.58 3.25 -2.17; Co -0.69 -3.31 -2.17; Co -3.21 1.06 -2.17"}, "other site 1": {"energy_over_the_lowest_site_eV": 0.028, "place": "an fcc hollow (above no atom of the second layer)", "nearest_neighbours_A": "1 Co at 2.60, 2 Co at 2.61", "height_over_the_clean_slab's_outermost_atom_A": 2.17, "most_displaced_atom_of_the_slab": "Co, by 0.03 Å", "adatom's_Bader_charge_e": -0.33, "adatom's_Hirshfeld_moment_muB_along_the_top_layer's": 0.08, "change_in_the_work_function_eV": -0.19, "atoms_around_the_adatom_A": "Au 0.00 0.00 0.00; Co -1.25 0.73 -2.15; Co 0.02 -1.48 -2.15; Co 1.29 0.73 -2.15; Co -2.50 -1.46 -2.16; Co 0.02 2.90 -2.16; Co 2.54 -1.46 -2.16"}}, "clean_surface": {"work_function_eV": {"RPBE": 4.75, "r²SCAN+rVV10": 5.11}, "top_layer's_d_band_centre_from_the_Fermi_level_eV": {"RPBE": {"Co": -1.36}}, "largest_Hirshfeld_moment_of_an_atom_muB": {"RPBE": 1.77, "r²SCAN+rVV10": 1.87}}, "free_atom": {"moment_muB": {"RPBE": 1.0, "r²SCAN+rVV10": 1.0}}, "run_times": ["r²SCAN+rVV10 relaxation of a bulk metal in the DFT code (2 atoms): 14 s on 8 vCPUs (AMD EPYC).", "r²SCAN+rVV10 relaxation of a clean slab (64 atoms): 1,000 s on 16 vCPUs (AMD EPYC).", "RPBE relaxation of a bulk metal in the DFT code (2 atoms): 13 s on 8 vCPUs (AMD EPYC).", "RPBE relaxation of a clean slab, 2 runs (64 atoms): 28 to 134 s each on 16 vCPUs (AMD EPYC).", "search for sites and paths on the learned potential PET-OMat-S v1.0.0 (65 atoms): 127 s on 8 vCPUs (AMD EPYC).", "RPBE single points that steer the search in the DFT code, 3 runs (65 atoms): 51 to 215 s each on 16 vCPUs (AMD EPYC, AMD EPYC 9755, Intel Xeon 6975P-C).", "search for sites and paths on the learned potential PET-OMat-S v1.0.0, corrected to the DFT points so far, 2 runs (65 atoms): 109 to 209 s each on 8 vCPUs (AMD EPYC).", "RPBE points that settle a minimum, and its search for lower states, in the DFT code, 2 runs (65 atoms): 181 to 202 s each on 16 vCPUs (AMD EPYC).", "RPBE points that settle a saddle, and its search for lower states, in the DFT code (65 atoms): 454 s on 16 vCPUs (AMD EPYC 9755).", "RPBE single point of a clean slab, with the search for lower states, in the DFT code (64 atoms): 142 s on 16 vCPUs (AMD EPYC).", "RPBE states of a free atom in the DFT code (1 atoms): 9 s on 8 vCPUs (AMD EPYC).", "RPBE single points for the adatom's vibrations in the DFT code, 2 runs (65 atoms): 302 to 466 s each on 16 vCPUs (AMD EPYC 9755, Intel Xeon).", "r²SCAN+rVV10 single point of a clean slab, with the search for lower states, in the DFT code (64 atoms): 250 s on 16 vCPUs (AMD EPYC).", "r²SCAN+rVV10 states of a free atom in the DFT code (1 atoms): 33 s on 8 vCPUs (AMD EPYC).", "r²SCAN+rVV10 points that settle a minimum, and its search for lower states, in the DFT code, 2 runs (65 atoms): 529 to 841 s each on 16 vCPUs (AMD EPYC 9755, Intel Xeon 6975P-C).", "r²SCAN+rVV10 points that settle a saddle, and its search for lower states, in the DFT code (65 atoms): 514 s on 16 vCPUs (Intel Xeon)."]}